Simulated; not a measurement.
{"step": "OC(O)CC(O)CFO* → OC(O)CC(O)CO* + F*", "face": "Cu(111)", "about": "Part of a network of reactions for the thermal atomic layer deposition of Cu on itself. The slab was cut from the crystal at rev-vdW-DF2's lattice (a = 3.608 Å), and is 6.2 Å thick, with its lowest 50% of atoms held. In rev-vdW-DF2's tests of this slab with Cl, CO and an adatom, a finer k-mesh than the energies' moved an energy of adsorption by up to 0.02 eV (1.4%), a wider cell (where the site was the same) by 0.03 eV (2.2%), and more held layers by 0.04 eV (3.0%), where the percentages are of those energies' mean size.", "method": "Plane-wave PAW DFT in our DFT code. rev-vdW-DF2 made the structures and vibrations, from starts that learned potentials proposed, and r²SCAN+rVV10, optB88-vdW and RPBE are single points on those structures. optB88-vdW is close kin to rev-vdW-DF2, so their agreement shows little, and RPBE has no dispersion, so it binds large fragments too weakly. A star marks what is adsorbed. Each fragment is alone in its cell on a clean face, where a film that grows is crowded and rough. Energies are electronic, with no zero-point energy unless they say so. The slab is Cu64, with its lowest 32 atoms held, in a cell of 0.90 nm² by 25 Å, with a dipole correction. Its k-mesh is 2×2 shifted for structures and 4×4 shifted for energies, which are extrapolated from a Gaussian smearing of 0.2 eV. Each energy had a search for lower electronic states. rev-vdW-DF2's also tested for a magnet, and the other methods have spin only where it found one. Wavenumbers are with the slab held still, so by the reduced mass the stretch of a bond to one of its atoms is too low, by up to about half where that atom is much the lighter. Reactants and products are each at their lowest found, and apart, from runs that aren't among those timed here. Atoms count as bonded within 1.22 times the sum of their covalent radii plus 0.1 Å, and hollows of different stacking aren't told apart.", "search": "The learned potential PET-MAD began 36 scans and 80 guesses with the bonds half made, and refined the lowest, which it also tried at 24 other places. Another learned potential climbed from 32 copies of the lowest tops. DFT tried 1 of the lowest paths, and a lower one may exist. Moves between sites and conformers are taken to be faster than the step. One calculator jumped between all these structures, which is the likely cause of any warning on its trajectory's energy.", "known_errors": ["Against 15 barriers of small molecules on Ru, Rh, Ir and NiAl, derived from measurements (three are those of functionals that match molecular beams, one of them RPBE), the mean absolute error was 0.41 eV (46% of the mean size) in rev-vdW-DF2, 0.50 (55%) in r²SCAN+rVV10, 0.35 (39%) in optB88-vdW and 0.16 (18%) in RPBE. On average rev-vdW-DF2 put the 7 from the gas 0.56 eV (77%) too low, the 5 splittings on the surface 0.29 eV (31%) too low and the 3 recombinations 0.28 eV (22%) too high. In rev-vdW-DF2, 29 differences between them of over 0.2 eV (0.87 on average) were 58% off, and 86% had the right sign. So rev-vdW-DF2 missed our pass mark (0.2 eV and 25%, with differences under 50% off and 85% right in sign). RPBE met it. Trends between faces are barely tested. No measured case had a halogen, a precursor or a large ligand, or was on Mo or a silicide.", "A random 162 steps were searched again on PET-MAD alone, about three times as hard and from another seed. In rev-vdW-DF2 its top was over 0.1 eV lower (about 14% of a typical barrier) in 24, and that much higher in 11. Only 10 of the lower ones were converged saddles that lead to the products, and those were at most 0.5 eV lower.", "As a test of the program alone, VASP made r²SCAN+rVV10 single points on the same structures for 1099 steps of smaller fragments without spin. Its barriers differed from our DFT code's by a mean 0.004 eV (0.6% of their mean size), and by at most 0.03."], "outcome": "The top is a saddle that was converged on DFT's forces, with a negative curvature along its mode. DFT relaxations from its two sides gave the structures before and after it. Those could stop at 0.05 eV/Å, so either may be a shelf and no true minimum.", "top_above_the_reactants_eV": {"rev-vdW-DF2": 1.22, "r²SCAN+rVV10": 1.26, "optB88-vdW": 1.19, "RPBE": 1.4, "range": "0.21 eV, 17% of their mean size (0.07 eV without RPBE)"}, "reaction_energy_eV": {"rev-vdW-DF2": 0.56, "r²SCAN+rVV10": 0.39, "optB88-vdW": 0.53, "RPBE": 0.75, "range": "0.36 eV, 65% of their mean size (0.17 eV without RPBE)", "signs": "agree"}, "rates": {"about": "By transition-state theory, at kT/h over the highest in free energy of the top and the two sides, with no tunnelling, diffusion or count of equivalent paths. Where two fragments meet, a constant is per site, and is to be multiplied by both coverages. The adsorbate's atoms vibrate harmonically on a rigid slab, with imaginary modes and those under 50 cm⁻¹ raised to that, which understates the entropy of what is loosely bound.", "°C": [200, 300, 400], "forward": {"rev-vdW-DF2_zero_point_change_to_the_top_eV": -0.11, "rev-vdW-DF2_prefactor_over_the_top_at_300_°C_per_s": "2.0e+13", "log10_rate_constant_per_s": {"rev-vdW-DF2": [1.3, 3.5, 5.1], "r²SCAN+rVV10": [1.0, 3.2, 4.8], "optB88-vdW": [1.7, 3.8, 5.3], "RPBE": [-0.5, 2.0, 3.8], "range": [2.2, 1.8, 1.5], "range_without_RPBE": [0.7, 0.6, 0.5]}}, "backward": {"rev-vdW-DF2_zero_point_change_to_the_top_eV": 0.0, "rev-vdW-DF2_prefactor_over_the_top_at_300_°C_per_s": "3.9e+12", "log10_rate_constant_per_s": {"rev-vdW-DF2": [5.5, 6.8, 7.6], "r²SCAN+rVV10": [3.3, 4.9, 6.1], "optB88-vdW": [5.5, 6.8, 7.6], "RPBE": [5.7, 6.9, 7.8], "range": [2.4, 2.0, 1.7], "range_without_RPBE": [2.2, 1.9, 1.5]}}}, "in_rev-vdW-DF2": {"apart": {"OC(O)CC(O)CFO*": "O to 2 Cu; C to 2 Cu; O to 1 Cu", "F*": "F to 3 Cu", "OC(O)CC(O)CO*": "C to 1 Cu; C to 2 Cu; O to 2 Cu"}, "along_the_path": {"before": {"eV_against_the_top_on_the_structures_mesh": -0.52, "parting_C7–F9_Å": 1.33, "bonded": "O to 2 Cu; C to 3 Cu; O to 1 Cu"}, "top": {"eV_against_the_top_on_the_structures_mesh": 0.0, "parting_C7–F9_Å": 1.68, "bonded": "O to 2 Cu; C to 2 Cu; C to 1 Cu; F to 1 Cu"}, "after": {"eV_against_the_top_on_the_structures_mesh": -0.61, "parting_C7–F9_Å": 3.35, "bonded": "O to 2 Cu; C to 2 Cu; C to 1 Cu; F to 3 Cu"}}, "at_the_top": {"bonds_to_the_slab_Å": {"O3–Cu(s)": [1.97, 2.04], "C4–Cu(s)": [1.98, 2.08], "C7–Cu(s)": [2.19], "F9–Cu(s)": [2.07]}, "own_bonds_Å": {"O1–C2": 1.21, "C2–O3": 1.39, "C2–C4": 1.5, "C4–C5": 1.45, "C5–O6": 1.2, "C5–C7": 1.65, "C7–O8": 1.18, "C7–F9": 1.68}, "bader_charge_e": -1.48, "bader_charges_e": {"O1": -1.05, "C2": 1.48, "O3": -1.06, "C4": -0.35, "C5": 1.01, "O6": -1.0, "C7": 1.14, "O8": -1.07, "F9": -0.58}, "work_function_eV": {"clean": 5.02, "with_it": 6.67}, "d_band_centre_of_the_bonded_atoms_when_clean_eV": -2.44, "largest_move_of_a_slab_atom_Å": 0.19, "wavenumbers_cm-1": "174i 46 52 54 61 118 153 208 240 265 276 301 307 327 408 457 582 607 637 703 710 862 928 1089 1663 1712 1774", "structure_Å": "O1 0.00 0.00 3.55; C2 0.07 0.16 2.35; O3 -0.35 -0.85 1.50; C4 0.52 1.41 1.67; C5 0.89 2.48 2.57; O6 1.47 2.47 3.63; C7 0.42 4.00 2.17; O8 0.73 5.04 2.62; F9 -1.24 3.85 2.05; Cu(s) -1.80 -0.64 0.08; Cu(s) 0.83 -0.71 -0.08; Cu(s) 1.98 1.55 0.18; Cu(s) -0.55 1.63 0.02; Cu(s) 0.79 3.82 0.01; Cu(s) -1.82 3.80 0.06"}}, "run_times": ["a search for a fragment's poses with the learned potential PET-MAD (73 atoms): 1,130 s on 16 vCPUs (Intel Xeon).", "a search for a step's saddles with the learned potential PET-MAD (73 atoms): 4,811 s on 16 vCPUs (AMD EPYC).", "rev-vdW-DF2 search for a saddle and its ends in our DFT code, with the learned potential PET-MAD choosing the steps, 2 runs (73 atoms): 706 to 7,099 s each on 16 vCPUs (Intel Xeon).", "rev-vdW-DF2 relaxation of a slab in our DFT code (64 atoms): 33 s on 16 vCPUs (AMD EPYC).", "rev-vdW-DF2 single point on a slab in our DFT code, with a search for lower electronic states, 3 runs (64 to 73 atoms): 22 to 346 s each on 16 vCPUs (AMD EPYC).", "r²SCAN+rVV10 single point on a slab in our DFT code, with a search for lower electronic states, 2 runs (64 to 73 atoms): 185 to 210 s each on 16 vCPUs (AMD EPYC).", "optB88-vdW single point on a slab in our DFT code, with a search for lower electronic states, 2 runs (64 to 73 atoms): 73 to 110 s each on 16 vCPUs (Intel Xeon).", "RPBE single point on a slab in our DFT code, with a search for lower electronic states, 2 runs (64 to 73 atoms): 50 s each on 16 vCPUs (AMD EPYC).", "searches for saddles and their ends with a learned potential, and not DFT (73 atoms): 35 s on one shared H100.", "rev-vdW-DF2 relaxation of a held top in our DFT code, with the learned potential PET-MAD choosing the steps (73 atoms): 115 s on 16 vCPUs (Intel Xeon).", "rev-vdW-DF2 force constants of an adsorbate by finite differences in our DFT code, 2 runs (73 atoms): 487 to 1,638 s each on 16 vCPUs (AMD EPYC, Intel Xeon)."]}